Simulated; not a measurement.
{"formula": "HgCdRe2O8", "space_group": "C2/m", "property": "refractive index and optical absorption", "method": {"name": "r²SCAN+rVV10 by independent particles, moved to HSE06's gap, without excitons, local fields, phonons or spin–orbit coupling", "program": "dft", "known_error": "In our tests on 54 crystals with direct gaps over 1.2 eV, it missed the refractive index measured below the gap by 3% on average, while Abbe numbers were about a quarter too high, and absorption near the edge was often only half the measured."}, "notes": ["Local fields would lower the index and the absorption most for light polarised perpendicular to its layers. In our tests on four layered semiconductors, that index less the one within the layers was 0.2 to 0.6 too high, so a large birefringence may be half the real one, and a small one many times too small or of the wrong sign. If p, d or f levels of Hg and Re form a band edge, spin–orbit coupling mixes them, which can brighten a weak or forbidden transition, though not one that parity forbids, and can shrink the spread between polarisations.", "The onsets share the error of HSE06's gap. In our tests on 25 oxides of early transition metals to which it gave 2 to 4 eV, HSE06 missed the measured gap, mostly an edge of absorption, by 0.4 eV on average, and was usually too wide.", "Coordinates of k are in the reciprocal axes of the conventional cell.", "The remaining notes are on the crystal's structure and ground state.", "The gap in r²SCAN+rVV10 is typically 20 to 30% too narrow, by our tests."], "caution": "The crystal's structure or ground state is in some doubt; see the notes after the results.", "structure": {"cell": {"a": 10.558, "b": 6.247, "c": 7.625, "beta": 119.53}, "sites": [["Hg", "2a", 0, 0, 0], ["Cd", "2d", 0, 0.5, 0.5], ["Re", "4i", 0.2467, 0, 0.7518], ["O", "4i", 0.3657, 0, 1.0041], ["O", "4i", 0.3413, 0, 0.6196], ["O", "8j", 0.1387, 0.227, 0.691]], "relaxed_in": "r²SCAN+rVV10", "starting_structure": "a calculated one from the Alexandria database"}, "values": {"refractive_index_at_long_wavelengths": 1.99, "electronic_permittivity": 3.97, "refractive_index_at_589_nm": 2.06, "refractive_index_at_589_nm_by_polarisation": {"at 28° from c": 2.05, "along b": 2.05, "at 58° from a": 2.07}, "birefringence_at_long_wavelengths": 0.02, "birefringence_at_589_nm": 0.024, "abbe_number": 22, "onset_of_direct_absorption_at_1_per_μm_eV": 3.7, "onset_above_band_gap_eV": 0.12, "onset_of_direct_absorption_at_10_per_μm_eV": 4.78, "direct_absorption_at_589_nm_per_μm": 0, "efficiency_of_an_ideal_solar_cell_0.5_μm_thick_by_direct_absorption_percent": 0.5}, "ground_state": {"method": "r²SCAN+rVV10", "program": "dft", "energy_above_hull_meV_per_atom": 47, "magnetic_order": "none"}, "notes_on_the_results": {"notes": ["Every transition is moved up by 0.49 eV, which makes the least direct gap 3.65 eV, as in HSE06. The band gap in HSE06 is 3.58 eV, and without phonons nothing is absorbed between the two.", "The transition across r²SCAN+rVV10's least direct gap, at a point near k = (0, 0.67, 0), is forbidden or nearly so: its Kane energy 2|p|²/m is under 0.01 eV. The first transition at that point whose mean Kane energy is 1 eV or more lies 2.04 eV higher.", "Some polarisation reaches 1 per μm at 3.68 eV, and at 3.83 eV all of them do, a spread of 0.14 eV. The first polarisation lies at 41° from a and the last along c, 76° apart.", "Up to 11 eV, the mean ε₂, smoothed by 0.1 eV, has peaks of 0.38 at 4.0 eV, 9.2 at 5.8 eV, 5.3 at 7.8 eV and 3.0 at 10.7 eV.", "Spin–orbit coupling, which is left out, narrows the band gap by 0.06 eV, but hardly changes the least direct one.", "The remaining notes are on the crystal's structure and ground state.", "The crystal's relaxation moved far from the starting structure."]}, "run_times": {"this_property": ["HSE06 single point with band energies (12 atoms, 3×3×3 k-mesh, bands at 6 k-points): 35 s on 16 vCPUs (Intel Xeon).", "r²SCAN+rVV10 single point with independent-particle optics (12 atoms, 72 k-points, 36-point k-mesh for the optics, 113 bands, k·p interpolation between the k-points): 75 s on 4 vCPUs (Intel Xeon).", "r²SCAN+rVV10 single point with independent-particle optics (12 atoms, 72 k-points, 1 k-point for the optics, 32 empty bands): 53 s on 4 vCPUs (Intel Xeon).", "Together these used 18 vCPU-minutes."]}}